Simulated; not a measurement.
{"formula": "Gd4Mo4O11", "space_group": "Pbam", "property": "a calculation that gave no result", "of": {"calculation": "the spins' linear response", "settings": {"transition": "Néel", "functional": "r2SCAN"}}, "method": {"name": "the spins' linear response, for the crystal as relaxed in r²SCAN+U (U = 2.7 eV on Mo)", "program": "dft"}, "notes": ["The remaining notes are on the crystal's structure and ground state.", "The gap in r²SCAN+U may be too narrow, but a U on Mo or W can also open a gap in a crystal that is really a metal.", "r²SCAN+U can choose the wrong magnetic order, or give one to a crystal that really has none."], "caution": "The crystal's structure or ground state is in some doubt; see the notes after the results.", "structure": {"cell": {"a": 10.895, "b": 16.175, "c": 5.854}, "sites": [["Gd", "4g", 0.0821, 0.0975, 0], ["Gd", "4g", 0.179, 0.7755, 0], ["Gd", "4h", 0.1026, 0.2365, 0.5], ["Gd", "4h", 0.1134, 0.9209, 0.5], ["Mo", "4g", 0.0988, 0.4278, 0], ["Mo", "4h", 0.0938, 0.4335, 0.5], ["Mo", "8i", 0.1363, 0.5877, 0.2513], ["O", "4e", 0, 0, 0.2533], ["O", "4g", 0.0463, 0.6578, 0], ["O", "4g", 0.2334, 0.5203, 0], ["O", "4h", 0.0415, 0.6559, 0.5], ["O", "4h", 0.2339, 0.521, 0.5], ["O", "8i", 0.0343, 0.8267, 0.2514], ["O", "8i", 0.1928, 0.3609, 0.259], ["O", "8i", 0.2292, 0.174, 0.2383]], "relaxed_in": "r²SCAN+U (U = 2.7 eV on Mo)", "starting_structure": "a measured one from the Crystallography Open Database"}, "ground_state": {"method": "r²SCAN+U", "program": "dft", "energy_above_hull_meV_per_atom": 112, "magnetic_order": "antiferromagnetic"}, "notes_on_the_results": {"notes": ["The calculation in r²SCAN gave no ordering temperature. The response leaves out the U with which the crystal was relaxed. Its cell's response is too large for what a run is given here, even on a coarser k-mesh, so there are no values.", "The remaining notes are on the crystal's structure and ground state.", "The lowest calculated mixture of competing phases rests on the fitted energy of Mo, with which that metal's compounds are usually off by 0.1 eV for each of its atoms, and seldom by over 0.3. Alloys and other metal-rich compounds of Mo are left out in r²SCAN+U, and one of them might lower the mixture.", "In its magnetic order, a distortion shifts atoms by up to 0.04 Å, which is averaged out in the structure that is given.", "A U works against bonds between atoms of Mo or W, and favours moments in their place: in our tests with r²SCAN, it removed the pairs of MoO₂'s measured structure, and took the real La₂Mo₂O₇ from 9 to 67 meV per atom above the hull. Here such atoms have moments and lie near enough to bond, so those moments, the structure and any gap may be false, and the crystal may seem more stable than it is."]}, "run_times": {"this_calculation": ["r²SCAN single point (76 atoms, 18 k-points, spin-polarised, light settings): 16 min on 16 vCPUs (AMD EPYC).", "r²SCAN single point with exchange couplings, out of memory, 3 runs (76 atoms, spin-polarised): from 15 s (8 k-points) to 59 s (18 k-points) on 16 vCPUs (AMD EPYC), summing to 1.8 min.", "Together these used 4.6 vCPU-hours."]}}